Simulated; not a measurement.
{"formula": "Sc3Ni7B2", "space_group": "P6_3/mmc", "property": "relaxed structure and formation energy", "method": {"name": "r²SCAN", "program": "dft", "known_error": "On alloys and other crystals with few anions or none in our tests, it missed measured formation enthalpies by 0.05 eV per atom and volumes by 1.5% on average. Its competing phases and elements may have used any of our builds. Put on one zero, their energies agreed within 0.13 meV per atom in nine of ten, but about one magnetic run in fifty ended in another state."}, "notes": ["A learned potential took the relaxation's first steps, and DFT finished it. No distortion of lower symmetry was looked for, except any that an order of spins or orbitals brings, so the crystal may be unstable against one.", "The hull is built from a list of measured and predicted phases of these elements, in the same method. Most of those were relaxed by a learned potential and then loosely by DFT, which in a few left the potential's cell as it was.", "In our tests the cohesive energies of 22 transition metals missed by 0.4 eV per atom on average, and a compound carries its elements' errors in proportion.", "The states at the Fermi level are averaged over about 0.1 eV.", "A label such as Sc1 counts that element's sites, in the structure's order.", "The formation energy is relative to hcp Sc (ferromagnetic in r²SCAN, unlike the real metal; the moments lower that metal by about 40 meV per Sc atom), ferromagnetic fcc Ni and α-rhombohedral B.", "Our list of phases has no other structure of this formula, so none was compared."], "values": {"formation_energy_eV_per_atom": -0.551, "energy_above_hull_meV_per_atom": 0, "cohesive_energy_eV_per_atom": 5.3, "band_gap_eV": 0.0, "states_at_fermi_level_per_eV_per_atom": 0.48, "unenhanced_sommerfeld_coefficient_mJ_per_K2_per_mol_of_atoms": 1.13, "density_g_per_cm3": 6.59, "volume_Å3_per_atom": 11.91, "magnetic_order": "none", "dimensions_of_bonding": 3, "is_polar": false, "nearest_neighbours_Å": {"Ni–B": 2.01, "Ni–Ni": 2.44, "Sc–B": 2.82, "Sc–Ni": 2.83}, "neighbours": {"Sc1": "6 B at 2.82 Å, 12 Ni at 2.83 Å and 2 Sc at 3.00 Å", "Sc2": "12 Ni (3 at 2.85, 3 at 2.86 and 6 at 2.90 Å) and 4 Sc (3 at 2.96 and 1 at 3.00 Å)", "Ni1": "6 Ni at 2.46 Å and 6 Sc at 2.86 Å [icosahedron]", "Ni2": "2 B at 2.01 and 2.02 Å (89° apart), 5 Ni (2 at 2.44, 2 at 2.45 and 1 at 2.46 Å) and 5 Sc (2 at 2.83, 1 at 2.85 and 2 at 2.90 Å) [1 more Ni at 2.87 Å]", "B1": "6 Ni at 2.01 Å and 3 Sc at 2.82 Å [BNi₆Sc₃ tricapped trigonal prism]", "B2": "6 Ni at 2.02 Å and 3 Sc at 2.82 Å [BNi₆Sc₃ tricapped trigonal prism]"}, "lowest_mixture_of_other_formulas": [{"formula": "Sc2Ni6B", "space_group": "Fm-3m", "share_of_atoms": 0.75, "formation_energy_eV_per_atom": -0.487, "structure_is_from": "OQMD"}, {"formula": "ScB2", "space_group": "P6/mmm", "share_of_atoms": 0.125, "formation_energy_eV_per_atom": -0.903, "structure_is_from": "the Materials Project"}, {"formula": "ScNi2", "space_group": "Fd-3m", "share_of_atoms": 0.125, "formation_energy_eV_per_atom": -0.488, "structure_is_from": "the Materials Project"}], "energy_above_that_mixture_meV_per_atom": -12}, "structure": {"cell": {"a": 4.886, "c": 13.823}, "sites": [["Sc", "2c", "1/3", "2/3", 0.25], ["Sc", "4f", "1/3", "2/3", 0.0329], ["Ni", "2a", 0, 0, 0], ["Ni", "12k", 0.1661, 0.3322, 0.6462], ["B", "2b", 0, 0, 0.25], ["B", "2d", "1/3", "2/3", 0.75]], "relaxed_in": "r²SCAN", "before_relaxation": {"source": "a guess, made by putting other elements into another crystal's structure, and relaxing or resizing it with learned potentials", "space_group": "P6_3/mmc", "cell": {"a": 4.879, "c": 13.869}, "sites": [["Sc", "2c", "1/3", "2/3", 0.25], ["Sc", "4f", "1/3", "2/3", 0.0343], ["Ni", "2a", 0, 0, 0], ["Ni", "12k", 0.1662, 0.3324, 0.6462], ["B", "2b", 0, 0, 0.25], ["B", "2d", "1/3", "2/3", 0.75]]}}, "notes_on_the_results": {"notes": ["The relaxed crystal is itself among the listed phases, one built by analogy with a form of Lu₃Ni₇B₂.", "No lower state came from starting with parallel or opposed spins."]}, "run_times": {"relaxation_and_ground_state": ["The learned potential PET-OMat, first guess at the structure, which DFT may not use (24 atoms): 12 s on 4 vCPUs (AMD EPYC).", "r²SCAN single point, 4 runs (24 atoms): from 19 s (147 k-points, light settings) to 58 s (50 k-points, spin-polarised) on 4 vCPUs (Intel Xeon), summing to 2.3 min.", "r²SCAN single point, 8 runs: from 8 s (24 atoms, 147 k-points, spin-polarised, light settings) to 53 s (48 atoms, 96 k-points, spin-polarised, light settings) on 16 vCPUs, summing to 3.5 min.", "r²SCAN relaxation, 2 runs (24 atoms): 13 s (400 k-points, 4 steps) and 26 s (192 k-points, 6 steps) on 16 vCPUs.", "r²SCAN single point with band energies (24 atoms, 192 k-points, bands at 90 k-points): 15 s on 16 vCPUs (AMD EPYC).", "Together these used 81 vCPU-minutes."]}}